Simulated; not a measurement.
{"formula": "Pb5Ge3O11", "space_group": "P3", "property": "the elastic constants, and the bulk, shear and Young's moduli, in HSE06", "method": {"name": "small strains in HSE06, starting from the crystal as relaxed in HSE06", "program": "dft", "run_in": "HSE06", "as_run": ["The DFT code strained the relaxed crystal in HSE06. Its stresses are corrected for a coarse k-mesh by runs of r²SCAN."], "in_general": "The crystal is relaxed in HSE06, with D3 dispersion if its ground state is in HSE06+D3 or has layers, chains or molecules, and strained slightly along each independent direction, in its magnetic order. Each cell's atoms are relaxed on a coarse k-mesh, and r²SCAN's change of stress on a fine one corrects for that, except in magnetic, correlated or nearly gapless insulators. The moduli are Hill's means at 0 K. The DFT code relaxes the crystal and each strained cell's atoms, and gives the stresses. Our own scripts combine them and fit the constants."}, "notes": ["The DFT code strained the relaxed crystal in HSE06. Its stresses are corrected for a coarse k-mesh by runs of r²SCAN."], "values": {"bulk_modulus_in_HSE06_in_GPa": 32, "shear_modulus_in_HSE06_in_GPa": 21, "Young's_modulus_in_HSE06_in_GPa": 52}, "structure": {"cell": {"a": 10.373, "c": 10.827}, "sites": [["Pb", "1a", 0, 0, 0], ["Pb", "1a", 0, 0, 0.3237], ["Pb", "1a", 0, 0, 0.6397], ["Pb", "1b", "1/3", "2/3", 0.3304], ["Pb", "1b", "1/3", "2/3", 0.6742], ["Pb", "1b", "1/3", "2/3", 0.9915], ["Pb", "3d", 0.396, 0.0539, 0.5101], ["Pb", "3d", 0.4039, 0.0752, 0.1379], ["Pb", "3d", 0.4058, 0.3351, 0.8532], ["Ge", "3d", 0.0546, 0.7173, 0.1666], ["Ge", "3d", 0.0541, 0.3278, 0.8305], ["Ge", "3d", 0.066, 0.7106, 0.4681], ["O", "3d", 0.0256, 0.6288, 0.3155], ["O", "3d", 0.0852, 0.835, 0.8689], ["O", "3d", 0.156, 0.5237, 0.832], ["O", "3d", 0.169, 0.4159, 0.1491], ["O", "3d", 0.1626, 0.1681, 0.4848], ["O", "3d", 0.192, 0.1442, 0.1577], ["O", "3d", 0.1981, 0.4617, 0.4714], ["O", "3d", 0.2869, 0.0305, 0.6883], ["O", "3d", 0.3579, 0.0935, 0.9381], ["O", "3d", 0.4294, 0.4162, 0.0598], ["O", "3d", 0.4329, 0.4261, 0.5753]], "relaxed_in": "HSE06", "starting_structure": "a measured one from the Crystallography Open Database"}, "notes_on_the_results": {"notes": ["Elastic constants in GPa (atoms relaxed under strains of about 1%, x along a and y in the plane of a and b): C₁₁ = 63.3, C₁₂ = 22.9, C₁₃ = 11.1, C₃₃ = 68.8, C₄₄ = 18.5, C₁₄ = 0.1, C₁₅ = −2.0.", "A polycrystal, by Hill's mean: bulk modulus 31.7 GPa, shear modulus 21.0 GPa, Young's modulus 51.7 GPa, Poisson's ratio 0.23.", "Held at the hybrid's lattice and not its own, and with its atoms relaxed, r²SCAN gives a bulk modulus of 31.7 GPa and a shear modulus of 21.1 GPa."]}, "run_times": {"this_calculation": ["r²SCAN relaxation in a fixed cell for the elastic constants, 5 runs (57 atoms, 18 k-points, 7 steps): 84 s to 5.7 min each on 16 vCPUs, summing to 15 min.", "HSE06 relaxation in a fixed cell for the elastic constants, 4 runs (57 atoms, 3 k-points): from 66 s (5 steps) to 3.0 min (6 steps) on 16 vCPUs, summing to 8.2 min.", "r²SCAN single point for the elastic constants, 4 runs (57 atoms, 3 k-points): 34 to 37 s each on 4 vCPUs (Intel Xeon), summing to 2.4 min.", "r²SCAN single point for the elastic constants, 4 runs (57 atoms, 18 k-points): 24 to 74 s each on 16 vCPUs, summing to 3.3 min.", "Together these used 7.3 vCPU-hours."]}}